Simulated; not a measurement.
{"material": "amorphous SiO₂/largely crystalline HfO₂ with an oxide layer of 50% Lu and 50% Ti", "family": "dipole layers between amorphous silica and largely crystalline hafnia", "design": {"dopant": "Lu", "codopant": "Ti", "share": 50}, "added_cations_1e14_per_cm2": {"Lu": 3.63, "Ti": 3.63}, "method": "Learned potentials made this structure. NEP89 quenched the two films, and PET-MAD relaxed them, and then, with every mass set to 25 u, melted the middle of the stack at 5000 K, held it at 3200 K for 4.5 ps, cooled it to 1400 K in 9 ps and then to 100 K, and relaxed it. r²SCAN at 500 eV (PAW, Γ point, dipole correction) then relaxed it for up to 12 steps, towards 0.12 eV/Å. Atoms tagged 0 stayed where the potentials put them, and those tagged 2 moved as one body. The undoped stacks' and crystalline oxides' values were calculated beforehand in the DFT code, with the same PAW files. A threshold shift is the vacuum step of a blank, which is the same stack with a layer of HfO₂, less this stack's.", "check_against_measurements": "This method missed its check: for six elements, differences between mean shifts were 0.32 V off, where 0.25 was allowed and predicting no change gives 0.44. That supports a large change's direction, and not its size. The other quantities are unchecked. No measured shift was compared for Lu. Measured with Ti alone, in other stacks: about +0.25 V for 1 nm of its oxide (Maeng et al., Applied Physics Letters 96, 082905, 2010).", "limits": "There is no silicon channel, gate metal or fixed charge, and the layer was put at the interface by hand. The potentials have no explicit long-range electrostatics. PET-MAD's energies favour large dipoles more than r²SCAN's do, so it probably exaggerates differences between layers. The slab's free faces can set its gap. The melt's height is fixed by an assumed volume for each oxide, which the added thickness mostly repeats.", "note": "This is one small glass. Its step scatters from glass to glass by 0.6 to 1.2 V, depending on the layer, so only the mean of many is a prediction. A state's shares are as the DFT code divides it among the atoms, and another division would give other shares.", "zero_of_the_shifts": "The blank only adds HfO₂ to HfO₂, which should shift nothing, yet its vacuum step lies 0.26 ± 0.05 V from that of the stack with no layer, for an unknown cause. So the zero of these shifts is unsure by about that much, and those from the blank were mostly more negative than the measured ones. This layer's mean shift is negative from the blank and positive from the stack with no layer, so the calculation doesn't show which way it moves a threshold.", "threshold_shift_of_all_cells_V": {"mean": -0.128, "standard_error": 0.069, "cells": 127, "mean_from_the_stack_with_no_layer": 0.135}, "r2SCAN": {"vacuum_step_hafnia_less_silica_eV": -0.671, "slab_gap_eV": 2.546, "highest_filled_state_shares": {"O": 0.93, "Si": 0.0, "Hf": 0.06, "Lu": 0.0, "Ti": 0.01}, "lowest_empty_state_shares": {"O": 0.2, "Si": 0.02, "Hf": 0.0, "Lu": 0.0, "Ti": 0.78}, "threshold_shift_V": -0.956, "largest_force_left_eV_per_angstrom": 0.081, "dopants": {"Lu": {"effective_coordination_number": 5.29, "oxygen_bond_angstrom": 2.184, "share_of_its_oxygens_on_Si": 0.29, "share_of_its_oxygens_on_Hf": 0.53}, "Ti": {"effective_coordination_number": 4.42, "oxygen_bond_angstrom": 1.893, "share_of_its_oxygens_on_Si": 0.37, "share_of_its_oxygens_on_Hf": 0.58}}, "Si_O_Si_bridges": 41, "oxygens_on_one_Si": 14, "O_O_bonds": 0}, "structure_from_the_learned_potentials": {"cell_angstrom": [10.5, 10.5, 29.0], "elements": "O O O Si O Si Si Si O O O O O O Si O Si Si O O O O O O Si O Si O O Si Si Si O Si O O O Si Si O O O O O O O O Si O O O Si O Si O O O O O O Si O Si O Si O Si O Si O Si O O O O O O O Hf O O O O O O Hf Hf Hf O Hf O Hf O O Hf O O O O O O O O O O Hf O O Hf O O O O Hf O Hf Hf O O O O Hf O Hf O O Hf O O O Hf Hf O O Hf Hf Hf Hf O Hf Hf O O Hf Lu O O O Lu O O Ti O O O Ti O Lu O Lu O O Ti Ti O O", "tags": "1010001111111110011110001100010101011111001110111010111000000010011100001121121121221222111112221212112112221122111122222121122111112122222122211111111111111111111111", "positions_angstrom": [[5.995, 8.354, 11.251], [4.009, 0.845, 5.743], [2.256, 2.102, 12.045], [4.506, 9.771, 5.858], [3.148, 3.468, 6.21], [2.521, 4.906, 6.807], [2.916, 5.576, 9.674], [8.879, 2.974, 9.227], [2.757, 10.027, 12.586], [8.843, 4.886, 11.83], [8.77, 9.781, 10.538], [8.543, 9.534, 13.317], [0.437, 8.304, 10.324], [9.487, 8.506, 15.353], [4.544, 5.618, 16.797], [4.399, 2.02, 8.103], [7.486, 9.611, 6.049], [4.583, 1.081, 9.482], [1.706, 4.189, 15.539], [0.638, 0.262, 11.278], [4.361, 8.772, 17.728], [7.993, 0.663, 5.908], [10.472, 0.589, 6.292], [8.596, 8.468, 5.635], [2.286, 0.596, 11.469], [6.731, 5.951, 10.719], [9.773, 7.464, 6.191], [3.448, 8.718, 5.147], [9.188, 4.302, 8.32], [2.391, 3.72, 12.056], [3.411, 1.947, 6.805], [9.989, 3.722, 11.756], [0.634, 7.739, 5.301], [10.346, 9.794, 10.186], [2.069, 1.305, 7.464], [7.059, 0.763, 11.879], [8.446, 7.445, 12.151], [8.295, 6.236, 11.098], [3.079, 3.68, 14.922], [7.548, 2.839, 10.115], [2.666, 6.396, 6.099], [0.243, 10.16, 8.688], [9.225, 6.45, 9.803], [2.889, 4.256, 10.62], [0.892, 4.34, 12.216], [9.349, 5.873, 6.118], [5.62, 10.285, 9.444], [1.98, 9.429, 13.912], [1.413, 6.202, 9.42], [8.902, 1.745, 8.186], [5.15, 2.064, 10.633], [9.834, 4.478, 6.832], [4.016, 6.514, 10.46], [6.594, 2.283, 11.358], [10.105, 2.997, 10.316], [1.863, 9.152, 6.987], [10.144, 7.732, 7.768], [6.03, 9.548, 5.276], [9.42, 3.087, 6.026], [0.948, 4.583, 6.981], [9.185, 1.55, 6.586], [3.348, 5.159, 8.164], [5.56, 7.043, 10.391], [7.209, 9.273, 7.612], [2.166, 7.961, 5.872], [6.925, 2.946, 15.48], [0.084, 7.14, 9.257], [6.59, 3.279, 12.586], [1.078, 0.036, 7.348], [4.611, 9.432, 7.456], [5.838, 8.989, 8.41], [5.655, 7.423, 8.798], [3.229, 4.164, 13.355], [3.314, 0.236, 19.61], [1.669, 4.288, 23.801], [5.534, 1.253, 20.174], [6.853, 1.683, 17.787], [4.108, 0.779, 23.851], [5.232, 2.176, 16.213], [5.051, 7.274, 20.067], [1.704, 2.541, 21.844], [3.002, 9.032, 15.105], [1.668, 0.788, 23.797], [6.921, 7.782, 23.802], [8.924, 3.155, 18.603], [5.546, 4.282, 22.328], [0.297, 4.284, 22.325], [8.214, 6.031, 23.425], [9.636, 5.514, 17.646], [7.285, 2.307, 19.731], [6.599, 9.437, 19.064], [3.474, 6.095, 20.055], [5.948, 5.656, 17.533], [4.111, 4.281, 23.852], [5.545, 0.78, 22.329], [9.358, 0.784, 23.853], [7.198, 4.311, 19.916], [1.706, 9.532, 21.843], [8.514, 0.822, 20.088], [9.361, 4.283, 23.851], [4.178, 4.224, 20.213], [10.462, 4.23, 20.243], [9.677, 2.535, 22.035], [6.512, 8.104, 16.518], [9.399, 3.669, 15.547], [8.212, 9.53, 23.427], [9.682, 9.536, 22.038], [4.429, 2.53, 22.038], [6.301, 7.48, 18.447], [3.582, 2.151, 15.048], [6.956, 6.033, 21.842], [9.68, 6.033, 22.032], [2.356, 7.618, 19.348], [5.071, 0.067, 18.454], [10.454, 8.397, 20.11], [8.596, 2.335, 16.732], [8.211, 2.532, 23.428], [4.43, 9.53, 22.035], [6.957, 9.527, 21.844], [6.92, 4.285, 23.798], [1.67, 7.781, 23.795], [1.643, 9.523, 19.71], [1.706, 6.029, 21.839], [0.078, 5.342, 15.95], [3.378, 5.796, 17.964], [4.431, 6.03, 22.035], [0.294, 0.786, 22.328], [8.05, 7.214, 19.35], [0.582, 0.774, 20.157], [4.318, 2.106, 18.006], [8.641, 9.372, 19.626], [3.486, 2.368, 19.838], [9.362, 7.781, 23.848], [5.945, 9.103, 14.222], [0.297, 7.782, 22.323], [5.549, 7.78, 22.328], [2.961, 6.03, 23.424], [2.96, 2.532, 23.427], [4.11, 7.78, 23.852], [8.891, 5.235, 19.439], [2.962, 9.529, 23.426], [6.954, 2.531, 21.845], [6.917, 0.781, 23.798], [2.592, 7.721, 17.231], [0.095, 10.19, 16.515], [10.44, 1.595, 17.496], [8.921, 0.839, 15.358], [1.839, 2.915, 18.938], [7.664, 9.568, 15.579], [1.624, 9.468, 17.698], [4.369, 4.29, 15.859], [9.684, 7.755, 13.76], [8.922, 9.661, 17.714], [4.152, 6.911, 15.883], [9.411, 2.742, 12.898], [7.431, 9.465, 11.804], [9.427, 5.997, 14.34], [7.975, 4.079, 13.97], [1.15, 6.99, 16.191], [9.787, 0.748, 13.406], [3.129, 0.535, 10.087], [0.915, 8.264, 13.395], [4.927, 8.765, 15.587], [0.172, 2.367, 19.206], [0.976, 0.105, 14.474], [5.4, 0.146, 16.29]]}, "structure_after_r2SCAN": {"cell_angstrom": [10.5, 10.5, 29.0], "elements": "O O O Si O Si Si Si O O O O O O Si O Si Si O O O O O O Si O Si O O Si Si Si O Si O O O Si Si O O O O O O O O Si O O O Si O Si O O O O O O Si O Si O Si O Si O Si O Si O O O O O O O Hf O O O O O O Hf Hf Hf O Hf O Hf O O Hf O O O O O O O O O O Hf O O Hf O O O O Hf O Hf Hf O O O O Hf O Hf O O Hf O O O Hf Hf O O Hf Hf Hf Hf O Hf Hf O O Hf Lu O O O Lu O O Ti O O O Ti O Lu O Lu O O Ti Ti O O", "tags": "1010001111111110011110001100010101011111001110111010111000000010011100001121121121221222111112221212112112221122111122222121122111112122222122211111111111111111111111", "positions_angstrom": [[5.965, 8.357, 11.233], [4.009, 0.845, 5.743], [2.2, 2.119, 12.005], [4.506, 9.771, 5.858], [3.148, 3.468, 6.21], [2.521, 4.906, 6.807], [2.892, 5.583, 9.661], [8.874, 2.974, 9.222], [2.753, 10.042, 12.545], [8.819, 4.894, 11.769], [8.759, 9.774, 10.527], [8.516, 9.52, 13.283], [0.429, 8.297, 10.319], [9.468, 8.513, 15.302], [4.465, 5.577, 16.694], [4.399, 2.02, 8.103], [7.486, 9.611, 6.049], [4.573, 1.079, 9.478], [1.627, 4.088, 15.424], [0.619, 0.261, 11.256], [4.302, 8.726, 17.589], [7.993, 0.663, 5.908], [10.472, 0.589, 6.292], [8.596, 8.468, 5.635], [2.263, 0.612, 11.439], [6.693, 5.946, 10.7], [9.773, 7.464, 6.191], [3.448, 8.718, 5.147], [9.188, 4.302, 8.32], [2.362, 3.732, 12.01], [3.411, 1.947, 6.805], [9.975, 3.747, 11.738], [0.634, 7.739, 5.301], [10.331, 9.783, 10.177], [2.069, 1.305, 7.464], [7.098, 0.783, 11.866], [8.404, 7.448, 12.115], [8.254, 6.244, 11.06], [3.023, 3.623, 14.829], [7.53, 2.842, 10.085], [2.666, 6.396, 6.099], [0.243, 10.16, 8.688], [9.177, 6.48, 9.766], [2.871, 4.251, 10.577], [0.876, 4.383, 12.17], [9.349, 5.873, 6.118], [5.615, 10.289, 9.436], [1.943, 9.43, 13.842], [1.384, 6.189, 9.397], [8.902, 1.745, 8.186], [5.138, 2.051, 10.632], [9.834, 4.478, 6.832], [3.978, 6.533, 10.442], [6.59, 2.278, 11.332], [10.094, 2.986, 10.313], [1.863, 9.152, 6.987], [10.144, 7.732, 7.768], [6.03, 9.548, 5.276], [9.42, 3.087, 6.026], [0.948, 4.583, 6.981], [9.185, 1.55, 6.586], [3.348, 5.159, 8.164], [5.528, 7.044, 10.386], [7.209, 9.273, 7.612], [2.166, 7.961, 5.872], [6.838, 2.963, 15.399], [0.063, 7.137, 9.256], [6.562, 3.296, 12.537], [1.078, 0.036, 7.348], [4.611, 9.432, 7.456], [5.838, 8.989, 8.41], [5.655, 7.423, 8.798], [3.223, 4.177, 13.291], [3.212, 0.198, 19.478], [1.538, 4.254, 23.666], [5.419, 1.23, 20.037], [6.753, 1.675, 17.676], [3.977, 0.744, 23.716], [5.167, 2.122, 16.096], [4.932, 7.242, 19.94], [1.573, 2.507, 21.709], [2.957, 8.999, 15.03], [1.537, 0.754, 23.662], [6.79, 7.748, 23.667], [8.841, 3.138, 18.499], [5.414, 4.248, 22.193], [0.166, 4.25, 22.191], [8.083, 5.997, 23.291], [9.652, 5.519, 17.579], [7.187, 2.29, 19.619], [6.506, 9.405, 18.936], [3.355, 6.056, 19.933], [5.864, 5.62, 17.44], [3.98, 4.246, 23.717], [5.414, 0.746, 22.194], [9.227, 0.749, 23.718], [7.139, 4.292, 19.811], [1.575, 9.498, 21.708], [8.402, 0.799, 19.998], [9.23, 4.248, 23.716], [4.083, 4.185, 20.08], [10.388, 4.206, 20.123], [9.546, 2.501, 21.901], [6.468, 8.055, 16.406], [9.299, 3.697, 15.496], [8.081, 9.496, 23.292], [9.551, 9.502, 21.903], [4.298, 2.496, 21.903], [6.208, 7.447, 18.349], [3.532, 2.096, 14.908], [6.824, 5.999, 21.707], [9.549, 5.999, 21.897], [2.258, 7.586, 19.22], [4.976, 0.028, 18.33], [10.346, 8.366, 19.974], [8.497, 2.336, 16.641], [8.08, 2.498, 23.293], [4.299, 9.495, 21.9], [6.826, 9.493, 21.71], [6.789, 4.25, 23.663], [1.539, 7.747, 23.66], [1.543, 9.482, 19.581], [1.575, 5.995, 21.704], [0.051, 5.302, 15.868], [3.29, 5.77, 17.839], [4.3, 5.996, 21.9], [0.163, 0.752, 22.193], [7.956, 7.191, 19.235], [0.482, 0.75, 20.004], [4.212, 2.043, 17.86], [8.533, 9.361, 19.514], [3.399, 2.323, 19.702], [9.231, 7.747, 23.713], [5.922, 9.052, 14.101], [0.166, 7.748, 22.188], [5.418, 7.746, 22.193], [2.83, 5.996, 23.289], [2.829, 2.498, 23.292], [3.979, 7.746, 23.717], [8.824, 5.23, 19.338], [2.831, 9.495, 23.291], [6.823, 2.497, 21.71], [6.786, 0.747, 23.663], [2.525, 7.701, 17.092], [0.034, 10.224, 16.414], [10.369, 1.614, 17.37], [8.848, 0.854, 15.252], [1.767, 2.922, 18.799], [7.608, 9.558, 15.501], [1.54, 9.429, 17.567], [4.281, 4.232, 15.792], [9.669, 7.753, 13.719], [8.842, 9.696, 17.611], [4.114, 6.859, 15.753], [9.399, 2.783, 12.887], [7.404, 9.459, 11.79], [9.399, 5.998, 14.271], [7.91, 4.131, 13.923], [1.136, 6.94, 16.003], [9.731, 0.761, 13.312], [3.112, 0.541, 10.062], [0.894, 8.266, 13.31], [4.894, 8.707, 15.463], [0.107, 2.369, 19.078], [0.932, 0.106, 14.385], [5.376, 0.094, 16.164]]}, "run_times": ["melt and quench of 2 cells with the learned potential PET-MAD, 64 runs (166 atoms): 2,174 to 5,168 s each on 4 vCPUs (AMD EPYC, Intel Xeon).", "r²SCAN relaxation, 128 runs (166 atoms): 127 to 1,199 s each on 16 vCPUs (AMD EPYC, Intel Xeon).", "HSE06 single point, 3 runs (166 atoms): 508 to 997 s each on 16 vCPUs (AMD EPYC, Intel Xeon)."]}